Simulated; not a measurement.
{"formula": "C4H6F4Li2N2O11S4", "space_group": "P-1", "property": "core-level shift in X-ray photoemission", "of": {"line": "F 1s", "reference": "LiF, in space group 225"}, "method": {"name": "r²SCAN without spin–orbit coupling, with a core electron taken out of one atom in a supercell of 132 atoms, and the valence electrons relaxed (ΔSCF). Our own script subtracts the reference crystal's result", "program": "VASP 6.6.1, with our DFT code and pydefect 0.10.1 for a charged supercell's images", "known_error": "We have set no line of F against a measurement. Counted from the valence band's top, O's line in four ionic oxides came out 1.1 to 1.4 eV too high in our tests, and any such error in the reference's line makes this shift too low, unless this crystal shares it."}, "notes": ["The hole leaves the supercell charged. The screening part includes a correction of +0.79 eV for its periodic images, with the electrons' permittivity of 2.1 to 2.4 that our DFT code gives in r²SCAN.", "Counted from the valence band's top, as the known error's measurements of such crystals are too, a shift tells as much of that top as of the atom's charge. Counted from the Fermi level, as most spectra are, the line would lie higher by up to that top's real distance from the conduction band. The top is r²SCAN's, whose error differs between kinds of state, so a small shift between two crystals with unlike tops may be the functional's.", "The reference is counted from its valence band's top, so the shift is higher than it would be from its Fermi level, by up to its gap. The reference's hole is corrected for its periodic images, and that is subtracted with it.", "The sites of F are numbered as the structure lists them, and a value without a site is the mean over its atoms.", "A positive shift is a higher binding energy than the reference's. The initial-state part is from the level's depth in the ground state, and the screening part is positive where the hole is screened less well than in the reference. Satellites, vibrations and surfaces are left out.", "The level's depth is from the crystal's own cell, and the screening part from two runs of the supercell with the same settings, with the hole and without. There the hole's atom is a species of its own, and the others may have softer PAW files.", "The reference was calculated at its measured structure.", "The remaining notes are on the crystal's structure and ground state.", "The gap in r²SCAN+rVV10 is typically 20 to 30% too narrow, by our tests."], "caution": "The crystal's structure or ground state is in some doubt; see the notes after the results.", "structure": {"cell": {"a": 7.267, "b": 9.204, "c": 12.681, "alpha": 77.43, "beta": 77.21, "gamma": 73.43}, "sites": [["Li", "2i", 0.0227, 0.5022, 0.3267], ["Li", "2i", 0.3714, 0.4198, 0.8151], ["C", "2i", 0.0577, 0.8658, 0.6526], ["C", "2i", 0.1735, 0.7224, 0.7085], ["C", "2i", 0.3379, 0.729, 0.7642], ["C", "2i", 0.4852, 0.1226, 0.1934], ["N", "2i", 0.14, 0.7555, 0.0115], ["N", "2i", 0.5022, 0.3201, 0.484], ["H", "2i", 0.0175, 0.0599, 0.2865], ["H", "2i", 0.0461, 0.1583, 0.3868], ["H", "2i", 0.154, 0.9279, 0.5934], ["H", "2i", 0.3463, 0.1868, 0.2328], ["H", "2i", 0.488, 0.8284, 0.893], ["H", "2i", 0.4917, 0.0012, 0.2049], ["S", "2i", 0.0739, 0.2484, 0.9906], ["S", "2i", 0.2254, 0.7234, 0.1192], ["S", "2i", 0.291, 0.2979, 0.5021], ["S", "2i", 0.3822, 0.7103, 0.4184], ["O", "2i", 0.0964, 0.2311, 0.1016], ["O", "2i", 0.1641, 0.6092, 0.2051], ["O", "2i", 0.1505, 0.5943, 0.7162], ["O", "2i", 0.1637, 0.3404, 0.5997], ["O", "2i", 0.1457, 0.365, 0.911], ["O", "2i", 0.2076, 0.6607, 0.4588], ["O", "2i", 0.2213, 0.3484, 0.3999], ["O", "2i", 0.3608, 0.8679, 0.754], ["O", "2i", 0.4292, 0.7163, 0.0908], ["O", "2i", 0.4332, 0.6126, 0.8117], ["O", "2i", 0.5031, 0.3257, 0.6841], ["F", "2i", 0.1328, 0.8783, 0.1678], ["F", "2i", 0.201, 0.0932, 0.9505], ["F", "2i", 0.3251, 0.1175, 0.5207], ["F", "2i", 0.3135, 0.8926, 0.3957]], "relaxed_in": "r²SCAN+rVV10", "starting_structure": "a measured one from the Crystallography Open Database"}, "values": {"binding_energy_shift_eV": 3.5, "initial_state_part_eV": 4.24, "screening_part_eV": -0.73, "binding_energy_shift_by_site_eV": {"F1": 3.4, "F2": 3.34, "F3": 3.73, "F4": 3.55}, "initial_state_part_by_site_eV": {"F1": 4.13, "F2": 4.05, "F3": 4.46, "F4": 4.31}, "screening_part_by_site_eV": {"F1": -0.72, "F2": -0.71, "F3": -0.73, "F4": -0.76}, "counted_from": "the valence band's top", "reference_counted_from": "the valence band's top"}, "ground_state": {"method": "r²SCAN+rVV10", "program": "our DFT code", "energy_above_hull_meV_per_atom": 274, "magnetic_order": "none"}, "notes_on_the_results": {"notes": ["Only the shift is given, since we have no measured line of the reference to set a scale.", "The remaining notes are on the crystal's structure and ground state.", "The crystal's relaxation moved far from the starting structure.", "Its volume ends 7% smaller than in the measured structure from which it began. The calculation leaves out thermal and zero-point expansion."]}, "run_times": {"this_property": ["Our DFT code, r²SCAN DFPT permittivity and Born charges with their ground state (66 atoms, 18 k-points, further k-points of its own for the field's response): 1.7 min on 16 vCPUs (Intel Xeon).", "pydefect, image-charge correction, 2 runs: 1 to 2 s each on 4 vCPUs (AMD EPYC).", "Our DFT code, r²SCAN DFPT permittivity and Born charges with their ground state (2 atoms, 8×8×8 k-mesh, further k-points of its own for the field's response): 19 s on 4 vCPUs (Intel Xeon).", "Its runs, timed or not, include those on its reference."]}}